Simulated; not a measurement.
{"formula": "Ti6TaIn", "space_group": "R-3m", "property": "Bader charges", "method": {"name": "r²SCAN, with Bader's analysis of the density", "program": "our DFT code", "known_error": "In our tests on over 100 crystals, our DFT code's and VASP's mean charges of an element differed by 0.01 e in the median, and by about 0.3 e at most, in perchlorates, where our DFT code's match a calculation with all the electrons."}, "notes": ["Sites are numbered by element in the order of the structure's list, and are given only where an element's atoms differ by 0.05 e or more.", "A Bader charge is not an oxidation state: in a salt it's usually smaller, and in an alloy it also counts how the atoms share the space.", "Our own script averages the atoms' charges, and gives any maximum of the density on a bond between two like atoms of a non-metal or metalloid to those atoms.", "Electrons between the atoms, as in an electride, count as an atom's unless the density has a maximum there.", "The values leave out spin–orbit coupling.", "The remaining notes are on the crystal's structure and ground state.", "r²SCAN can give a metal moments that are too large, or that the real one lacks, and can choose the wrong order."], "caution": "The crystal's structure or ground state is in some doubt; see the notes after the results.", "structure": {"cell": {"a": 4.697, "c": 22.816}, "sites": [["Ti", "6c", 0, 0, 0.1208], ["Ti", "6c", 0, 0, 0.2497], ["Ti", "6c", 0, 0, 0.3694], ["Ta", "3a", 0, 0, 0], ["In", "3b", 0, 0, 0.5]], "relaxed_in": "r²SCAN", "starting_structure": "a calculated one from the Alexandria database"}, "values": {"mean_charges_e": {"Ti": 0.62, "Ta": -2.04, "In": -1.69}, "charges_of_unlike_sites_e": {"Ti1": 0.6, "Ti2": 0.5, "Ti3": 0.76}, "mean_basin_volumes_Å3": {"Ti": 14.5, "Ta": 29.4, "In": 28.8}}, "ground_state": {"method": "r²SCAN", "program": "our DFT code", "energy_above_hull_meV_per_atom": 39, "magnetic_order": "ferrimagnetic", "kind_of_order_is_decided_in_this_method": false}, "notes_on_the_results": {"notes": ["The remaining notes are on the crystal's structure and ground state.", "The magnetic order is undecided, since the lowest states are too close to rank with confidence."]}, "run_times": {"this_property": ["Our DFT code, r²SCAN single point with Bader charges (8 atoms, 784 k-points, spin-polarised): 24 s on 16 vCPUs (Intel Xeon)."]}}